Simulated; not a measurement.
{"formula": "Sr3Cr2O7", "space_group": "Cmce", "property": "orbital make-up of the electronic states", "method": {"name": "r²SCAN+U (U = 1 eV on Cr), with Löwdin's projections of the states", "program": "our DFT code", "known_error": "In our tests on eleven compounds of Cr to Ni, VASP's U, which acts on other orbitals than our DFT code's, gave the d states 1 to 9 points more of the valence edge, in one made the lowest empty state another band's, and moved the d states' centre up by up to 0.4 eV and the anion's p down by up to 0.6 in the five where those were compared, while another choice of orbitals often changes a share by 10 to 60% of itself."}, "notes": ["Our DFT code projects the states on free atoms' orbitals, made orthogonal by Löwdin's method, and our own script averages over energy, so counts and shares are approximate.", "A shell's centre is the mean energy of the middle 80% of its filled states, over all its element's atoms, and its marks are the means around their 10% and 90% points. Its count includes its share of the bonds, so a formally empty shell has one too.", "What a shell has below the lowest energy that is counted, as in the 2s bands of N, O and F, is left out, so its count can be short.", "Energies are from the valence-band top, and states are counted down to −12 eV. A shell may have gaps between its marks, so its centre is a mean and needn't be a level. Weight in a distant band can pull a mark far out, and the centre too.", "The U lowers the filled states of the shell that it acts on and raises the empty ones, so these figures depend on its size.", "The shares of the highest filled and the lowest empty state are means over any states that are degenerate with them. Those within 0.3 eV can differ, since a flatter band nearby can outweigh that state.", "The rest of the states lies in shells that aren't named, such as most elements' outer s, or in no orbital, as between the atoms. Most metals' empty p shells aren't projected on, so their neighbours' counts and shares take in part of that weight.", "The empty d shell of Sr is projected on for the shares, and not for the counts.", "The d shell of Sr is wide enough to take in part of the neighbours' states, so its weight in the filled states can be too high.", "The remaining notes are on the crystal's structure and ground state.", "r²SCAN+U can choose the wrong magnetic order, or give one to a crystal that really has none.", "With a U, an order of the d orbitals can distort a crystal far more than it really does."], "caution": "The crystal's structure or ground state is in some doubt; see the notes after the results.", "values": {"filled_shells": {"Cr 3d": {"electrons_per_atom": 4.0, "centre_eV": -3.39, "lower_mark_eV": -5.2, "upper_mark_eV": -0.4}, "O 2p": {"electrons_per_atom": 5.1, "centre_eV": -2.79, "lower_mark_eV": -5.0, "upper_mark_eV": -0.9}}, "shares_within_0.3_eV_of_the_valence_band_top_percent": {"O 2p": 50, "Cr 3d": 44, "Sr 4d": 3, "the rest": 3}, "shares_within_0.3_eV_of_the_conduction_band_bottom_percent": {"Cr 3d": 63, "O 2p": 30, "Sr 4d": 3, "the rest": 3}, "shares_of_the_highest_filled_state_percent": {"O 2p": 50, "Cr 3d": 45, "Sr 4d": 4, "the rest": 2}, "shares_of_the_lowest_empty_state_percent": {"Cr 3d": 64, "O 2p": 28, "Sr 4d": 4, "the rest": 4}}, "structure": {"cell": {"a": 19.941, "b": 5.431, "c": 5.431}, "sites": [["Sr", "4a", 0, 0, 0], ["Sr", "8d", 0.1824, 0, 0], ["Cr", "8d", 0.4036, 0, 0], ["O", "4b", 0.5, 0, 0], ["O", "8d", 0.3083, 0, 0], ["O", "16g", 0.0952, 0.2441, 0.2558]], "relaxed_in": "r²SCAN+U (U = 1 eV on Cr)", "starting_structure": "a calculated one, made by putting other elements into a structure from the Materials Project or the Crystallography Open Database and relaxing it with the learned potential PET-OMat"}, "ground_state": {"method": "r²SCAN+U", "program": "our DFT code", "energy_above_hull_meV_per_atom": null, "magnetic_order": "antiferromagnetic"}, "notes_on_the_results": {"notes": ["The remaining notes are on the crystal's structure and ground state.", "The crystal's structure is within 0.1 Å of space group I4/mmm.", "The starting structure has space group I4/mmm with 12 atoms in the primitive cell.", "The pattern of the opposed spins is in doubt.", "The electrons with a U may settle in several states, and this is the lowest that a search found in this cell.", "In our tests on oxides of tetravalent or pentavalent Cr, so narrow a gap in r²SCAN with a U was typically a quarter of HSE06's. So it may be several times too narrow, though the only one that we could set against measurement was too wide.", "The search for the ground state also went on from the structure and moments of another calculation of this crystal, which had ended lower than its usual starts, and whose times aren't counted here. That calculation began from its own structure, in space group Cmce, which may have been a measured one."]}, "run_times": {"this_property": ["Our DFT code, r²SCAN+U single point with density of states, 2 runs (24 atoms, 6×6×6 k-mesh, 1,210-point k-mesh for the density of states, spin-polarised): 5.2 to 9.6 min each on 16 vCPUs (Intel Xeon).", "Of these, the runs added for the analysis of the shells (methods run: r²SCAN+U) used 84 vCPU-minutes.", "Of these, the runs added for the analysis of the band edges (methods run: r²SCAN+U) used 2.5 vCPU-hours.", "A calculation may also rest on runs that weren't added for it."]}}